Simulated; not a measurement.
{"formula": "C16H12F5NO2", "space_group": "P2_1", "property": "band gap", "method": {"name": "HSE06, without phonons or spin–orbit coupling, but for the values that name the coupling", "program": "dft", "known_error": ""}, "notes": ["Coordinates of k are in the reciprocal axes of the conventional cell."], "structure": {"cell": {"a": 4.701, "b": 10.259, "c": 14.524, "beta": 96.96}, "sites": [["C", "2a", -0.0106, 0, 0.2805], ["C", "2a", 0.0332, 0.1264, 0.4282], ["C", "2a", 0.0899, 0.1403, 0.9722], ["C", "2a", 0.0976, 0.116, 0.3369], ["C", "2a", 0.1194, 0.2133, 0.1367], ["C", "2a", 0.1304, 0.6671, 0.3944], ["C", "2a", 0.1385, 0.2297, 0.4841], ["C", "2a", 0.1579, 0.1466, 0.8821], ["C", "2a", 0.2152, 0.2221, 0.042], ["C", "2a", 0.2655, 0.2132, 0.3027], ["C", "2a", 0.318, 0.3221, 0.4503], ["C", "2a", 0.3549, 0.2385, 0.8598], ["C", "2a", 0.3813, 0.3156, 0.3597], ["C", "2a", 0.4085, 0.3146, 0.0173], ["C", "2a", 0.434, 0.9172, 0.6774], ["C", "2a", 0.4779, 0.3236, 0.9275], ["H", "2a", 0.0552, 0.4203, 0.6739], ["H", "2a", 0.0597, 0.5659, 0.3862], ["H", "2a", 0.0976, 0.5514, 0.5457], ["H", "2a", 0.1658, 0.7066, 0.3273], ["H", "2a", 0.1448, 0.9679, 0.2353], ["H", "2a", 0.2082, 0.523, 0.7643], ["H", "2a", 0.2335, 0.8753, 0.6952], ["H", "2a", 0.3294, 0.6718, 0.4417], ["H", "2a", 0.4074, 0.3994, 0.496], ["H", "2a", 0.3811, 0.9937, 0.6261], ["H", "2a", 0.4583, 0.4616, 0.2594], ["H", "2a", 0.4663, 0.7206, 0.8041], ["O", "2a", 0.0839, 0.2473, 0.5729], ["O", "2a", 0.1385, 0.7071, 0.8569], ["N", "2a", 0.326, 0.2117, 0.2091], ["F", "2a", 0.0396, 0.0635, 0.8181], ["F", "2a", 0.0967, 0.5494, 1.0093], ["F", "2a", 0.3387, 0.9142, 0.0946], ["F", "2a", 0.4255, 0.2451, 0.774], ["F", "2a", 0.5244, 0.4014, 0.0788]], "relaxed_in": "r²SCAN+rVV10", "starting_structure": "a measured one from the Crystallography Open Database"}, "values": {"band_gap_eV": 3.84, "gap_type": "direct", "valence_top_at": "zone-boundary point k = (0, 0, 0.5)", "conduction_bottom_at": "zone-boundary point k = (0, 0, 0.5)", "least_direct_gap_eV": 3.84, "band_gap_with_spin_orbit_eV": 3.84}, "ground_state": {"method": "r²SCAN+rVV10", "program": "dft", "energy_above_hull_meV_per_atom": 332, "band_gap_eV": 3.1, "magnetic_order": "none"}, "notes_on_the_results": {"notes": ["The valence bands are as high at Γ, to within 0.01 eV.", "Spin–orbit coupling doesn't change the gap in r²SCAN on this structure, and so is taken not to change HSE06's.", "The remaining notes are on the crystal's structure and ground state.", "Its volume ends 6% smaller than in the measured structure from which it began. The calculation leaves out thermal and zero-point expansion."]}, "run_times": {"this_property": ["HSE06 single point with band energies (72 atoms, 8 k-points, bands at 4 k-points): 22 s on 32 vCPUs (AMD EPYC).", "r²SCAN single point, 2 runs (72 atoms): 17 s (16 k-points) and 52 s (72 k-points) on 16 vCPUs (Intel Xeon).", "r²SCAN single point with band energies, 2 runs (72 atoms, 16 k-points): 24 s (bands at 10 k-points) and 66 s (bands at 55 k-points) on 16 vCPUs (Intel Xeon).", "r²SCAN+SOC single point with band energies (72 atoms, 16 k-points, with a search for the band edges over many further k-points): 5.8 min on 16 vCPUs (Intel Xeon).", "Together these used 2.4 vCPU-hours.", "Of these, the runs added for a study of the band edges with spin–orbit coupling (methods run: r²SCAN, r²SCAN+SOC) used 2.2 vCPU-hours.", "A calculation may also rest on runs that weren't added for it."]}}